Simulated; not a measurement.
{"material": "amorphous Ge₃₉Sb₂₇Te₃₄", "family": "infrared chalcogenide glasses", "design": {"base": "Te", "second": "Ge", "second_percent": 39, "third": "Sb", "third_percent": 27, "fourth": null, "fourth_percent": 0}, "nominal_atomic_percent": {"Ge": 39.0, "Sb": 27.0, "Te": 34.0}, "method": "One cell of this glass, which learned potentials quenched from the melt and DFT then relaxed. One cell's values scatter about the glass's. The melts were cooled under a load, which was chosen to bring six trial glasses near their measured densities. So fast a quench leaves more disorder than a real glass has, and the composition may really crystallise or unmix. VASP then calculated the cells in r²SCAN+rVV10 at one k-point, without spin. A cell counts as relaxed if no force is over 0.15 eV/Å. A learned potential proposes how the ions follow a strain or a field, and directions in which it slides are pinned. That can leave one cell's modulus a fifth too high. The moduli are Voigt's averages, an upper bound. Neighbours are counted within 0.4 Å of the sum of their covalent radii but not across four-membered rings, and their means are over the atoms. The mean bond length averages each kind of bond's median. The formation energy is from the elements' crystals and molecules, whose runs had their own cutoff and k-meshes, with no correction. The electrons' responses are plain r²SCAN's. The spectrum is of independent electrons on a finer mesh, with the empty bands raised by HSE06's shift. Tauc's line is fitted where α is 100,000 to 400,000 per cm. The index is at 1550 nm, from that spectrum alone. The index leaves out the defects' absorption, below the Tauc gap or under 0.25 eV in r²SCAN. A nearly gapless cell's index can be a fifth from the others'.", "check_against_measurements": {"summary": "Against measurements on chalcogenide films and glasses, this method's mean error, and its root-mean-square error in a change, were: density 3% low and 4% (32 cases, and 1 with no value); Young's modulus 14% low and 20% (32 cases); index 7% high and 11% (18 cases); dielectric constant κ 4% high and 24% (8 cases, and 2 with no value); Tauc gap 22% low and 29% (27 cases). Over amorphous materials of all sorts, they were 1% high and 2% for 50 bond lengths, and 1% high and 13% for 53 coordination numbers. Between like materials the Tauc gap did no better than predicting no change. There were too few cases to judge dielectric constant κ. No formation energy or thermal conductivity was compared.", "properties": {"density": {"bar": "met", "least_change_taken_as_resolved": "10%"}, "Young's modulus": {"bar": "missed, with an error in a change of 20%, against a bar of 13% and 44% for predicting no change", "least_change_taken_as_resolved": "22%"}, "refractive index": {"bar": "missed, with an error in a change of 11%, against a bar of 3.5% and 22% for predicting no change", "least_change_taken_as_resolved": "13%"}, "mean bond length": {"bar": "missed, with an error in a change of 2.7% among films, against a bar of 2% and 22% for predicting no change", "least_change_taken_as_resolved": "4%"}, "mean coordination number": {"bar": "missed, with an error in a change of 13% (15% among films), against a bar of 10% and 69% for predicting no change", "least_change_taken_as_resolved": "17%"}}, "failed": {"Tauc gap, between like materials": "an error in a change of 29%, against a bar of 9% and 24% for predicting no change"}}, "atoms_in_the_cell": {"Ge": 38, "Sb": 26, "Te": 33}, "density_g_per_cm3": 5.777, "youngs_modulus_gpa": 41.013, "mean_coordination": 3.113, "mean_bond_length_angstrom": 2.727, "formation_energy_ev_per_atom": 0.087, "bulk_modulus_gpa": 25.818, "shear_modulus_gpa": 16.601, "failures": [], "structure_from_the_learned_potential": {"cubic_cell_side_angstrom": 14.235, "positions_angstrom": {"Ge": [[3.527, 5.338, 6.486], [10.898, 13.855, 10.112], [11.696, 1.079, 11.891], [6.779, 4.78, 11.221], [14.06, 5.373, 9.158], [12.849, 12.799, 9.171], [13.074, 13.452, 0.348], [9.97, 6.171, 2.482], [12.427, 11.673, 7.002], [2.845, 6.771, 10.909], [0.202, 9.551, 4.31], [13.424, 9.409, 6.578], [5.362, 13.79, 5.843], [7.842, 9.285, 11.796], [8.353, 5.353, 5.455], [2.869, 4.354, 10.275], [5.659, 0.952, 1.996], [5.004, 9.136, 0.755], [2.396, 6.173, 2.596], [12.944, 5.298, 5.059], [3.249, 3.829, 2.72], [8.778, 2.956, 10.703], [2.634, 9.99, 3.859], [9.655, 9.474, 4.862], [9.711, 13.328, 5.083], [6.733, 6.064, 9.065], [13.947, 9.052, 10.846], [1.12, 5.9, 13.165], [2.91, 8.508, 1.869], [12.141, 1.864, 6.82], [5.08, 11.517, 1.368], [6.873, 4.3, 3.793], [7.991, 7.821, 5.871], [1.761, 1.404, 13.56], [13.18, 11.515, 3.513], [5.491, 8.711, 12.602], [13.917, 0.315, 12.574], [3.095, 12.117, 2.705]], "Sb": [[7.928, 1.91, 3.035], [9.18, 12.816, 2.526], [0.694, 11.974, 1.532], [5.695, 1.009, 12.55], [2.857, 13.165, 9.389], [0.997, 2.486, 2.281], [3.692, 0.234, 3.762], [0.757, 9.271, 0.393], [11.074, 7.506, 13.763], [6.644, 13.356, 0.289], [5.325, 11.723, 9.753], [10.997, 10.508, 2.264], [1.417, 0.141, 6.06], [5.94, 11.348, 6.837], [8.923, 12.635, 11.384], [7.752, 0.902, 5.731], [10.432, 7.36, 9.211], [13.207, 8.097, 2.313], [7.088, 8.45, 2.278], [3.823, 0.98, 7.537], [12.481, 13.649, 5.033], [3.726, 9.593, 6.242], [7.85, 8.393, 8.493], [4.633, 3.347, 4.947], [9.839, 0.123, 13.608], [0.099, 5.372, 1.483]], "Te": [[14.036, 0.865, 8.519], [9.93, 1.13, 8.311], [7.492, 4.062, 7.53], [13.101, 6.653, 11.852], [11.371, 7.815, 6.108], [8.522, 9.789, 0.096], [11.414, 9.779, 10.201], [9.014, 6.813, 11.851], [10.449, 4.169, 4.313], [0.983, 3.426, 11.905], [6.756, 11.346, 3.489], [0.541, 7.965, 8.398], [11.43, 3.515, 11.159], [9.666, 11.369, 6.908], [7.104, 0.187, 10.164], [7.377, 5.579, 1.533], [1.584, 11.622, 7.062], [5.547, 7.56, 4.923], [3.235, 13.779, 12.331], [4.677, 3.021, 0.645], [1.719, 6.699, 5.109], [4.823, 6.142, 12.662], [0.317, 2.952, 4.962], [5.035, 2.967, 10.116], [8.356, 2.487, 13.404], [11.118, 4.857, 0.481], [3.594, 9.769, 11.134], [11.82, 0.659, 2.13], [0.013, 12.213, 11.308], [11.713, 11.349, 13.851], [12.071, 4.545, 7.551], [4.325, 6.995, 8.511], [1.774, 3.845, 7.946]]}}, "structure_relaxed_by_dft": {"cubic_cell_side_angstrom": 14.283, "positions_angstrom": {"Ge": [[3.559, 5.32, 6.561], [10.898, 13.942, 10.062], [11.679, 1.12, 11.853], [6.859, 4.777, 11.241], [14.194, 5.553, 9.183], [12.868, 12.861, 9.145], [13.097, 13.477, 0.268], [9.994, 6.196, 2.506], [12.506, 11.699, 6.974], [2.849, 6.986, 11.023], [0.207, 9.546, 4.274], [13.479, 9.427, 6.555], [5.324, 13.71, 5.705], [7.782, 9.335, 11.807], [8.414, 5.367, 5.527], [3.024, 4.451, 10.371], [5.608, 0.94, 1.947], [5.09, 9.128, 0.871], [2.335, 6.155, 2.638], [13.155, 5.209, 4.895], [3.22, 3.786, 2.693], [8.732, 2.924, 10.874], [2.646, 10.002, 3.907], [9.72, 9.589, 4.898], [9.836, 13.475, 5.133], [6.805, 6.093, 9.118], [13.828, 9.158, 11.01], [1.078, 6.093, 13.381], [2.981, 8.484, 1.951], [12.242, 1.873, 6.843], [5.057, 11.548, 1.374], [6.891, 4.292, 3.835], [8.019, 7.87, 5.843], [1.721, 1.489, 13.608], [13.268, 11.562, 3.486], [5.454, 8.729, 12.747], [13.926, 0.384, 12.578], [3.078, 12.166, 2.748]], "Sb": [[7.861, 1.866, 3.07], [9.373, 12.982, 2.522], [0.728, 12.027, 1.486], [5.62, 0.88, 12.528], [2.907, 13.132, 9.368], [1.102, 2.152, 2.245], [3.532, 0.328, 3.683], [0.939, 9.301, 0.326], [11.096, 7.506, 13.874], [6.612, 13.361, 0.263], [5.354, 11.636, 9.72], [11.035, 10.613, 2.254], [1.521, 0.144, 6.118], [6.053, 11.355, 6.844], [8.986, 12.617, 11.388], [7.702, 0.819, 5.754], [10.477, 7.37, 9.166], [13.32, 8.133, 2.188], [7.249, 8.533, 2.324], [3.969, 0.891, 7.612], [12.685, 13.702, 5.058], [3.794, 9.601, 6.291], [7.904, 8.407, 8.489], [4.637, 3.313, 4.945], [9.814, 0.152, 13.597], [14.247, 5.391, 1.58]], "Te": [[14.126, 0.879, 8.559], [9.941, 1.25, 8.28], [7.471, 4.077, 7.576], [13.093, 6.624, 11.942], [11.405, 7.858, 6.148], [8.502, 9.914, 0.057], [11.3, 9.807, 10.28], [8.972, 6.865, 11.962], [10.497, 4.18, 4.34], [1.029, 3.611, 12.061], [6.833, 11.508, 3.441], [0.572, 8.205, 8.522], [11.337, 3.566, 11.127], [9.753, 11.469, 6.949], [6.931, 14.106, 10.066], [7.417, 5.613, 1.548], [1.638, 11.678, 6.962], [5.545, 7.579, 4.959], [3.157, 13.806, 12.347], [4.736, 3.081, 0.619], [1.708, 6.641, 5.166], [4.824, 6.117, 12.699], [0.248, 2.828, 4.867], [5.162, 2.967, 10.079], [8.328, 2.538, 13.534], [11.142, 4.843, 0.495], [3.293, 9.777, 11.687], [11.898, 0.644, 2.082], [14.265, 12.269, 11.306], [11.726, 11.374, 13.814], [12.302, 4.589, 7.508], [4.376, 7.021, 8.635], [1.813, 3.881, 8.08]]}}, "run_times": ["melt and quench on a learned NEP in LAMMPS, and an anneal on PET-MAD-S 1.6, 6 runs (97 to 103 atoms): 801 to 1,514 s each on 4 vCPUs (AMD EPYC, Intel Xeon).", "r²SCAN+rVV10 relaxation in VASP, 6 runs (97 to 103 atoms): 591 to 2,098 s each on 16 vCPUs (AMD EPYC).", "a step, with no result, 4 runs: 130 to 212 s each on 16 vCPUs (AMD EPYC, Intel Xeon).", "r²SCAN+rVV10 elastic constants in VASP, 6 runs (97 to 103 atoms): 706 to 1,832 s each on 16 vCPUs (AMD EPYC, Intel Xeon).", "HSE06 levels in VASP, 4 runs (97 to 103 atoms): 156 to 372 s each on 16 vCPUs (AMD EPYC).", "r²SCAN optical spectrum in VASP, 4 runs (97 to 103 atoms): 479 to 891 s each on 16 vCPUs (AMD EPYC)."]}